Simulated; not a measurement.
{"formula": "Mn2FeSi", "space_group": "F-43m", "property": "magnetic ground state among collinear orders", "method": {"name": "r²SCAN", "program": "dft", "known_error": "On metals of V to Ni other than oxides and halides in our tests, it told rightly whether a magnet has a net moment or is an antiferromagnet in 82 of 96, made strong magnets' net moments 14% too large on average, and gave moments to 13 of 22 that have no magnetic order. Its competing phases and elements may have used one too. Put on one zero, their energies agreed within 0.13 meV per atom in nine of ten, but about one magnetic run in fifty ended in another state."}, "notes": ["The moments are spins alone, and a site's is that within a sphere whose radius is about 0.4 of its atom's shortest bond.", "A label such as Mn1 counts that element's sites, in the structure's order.", "The polarisation is averaged over about 0.1 eV.", "r²SCAN puts the magnetic metals Cr, Fe and Co too low in energy beside many of their compounds, so one that has been made can seem unstable, most of all where that element is among its competing phases.", "r²SCAN can give a metal moments that are too large, or that the real one lacks, and can choose the wrong order."], "caution": "Some of these results are doubtful; see the notes after them.", "structure": {"cell": {"a": 5.653}, "sites": [["Mn", "4a", 0, 0, 0], ["Mn", "4c", 0.25, 0.25, 0.25], ["Fe", "4b", 0.5, 0.5, 0.5], ["Si", "4d", 0.75, 0.75, 0.75]], "relaxed_in": "r²SCAN", "starting_structure": "a calculated one from the Open Quantum Materials Database"}, "values": {"magnetic_order": "ferrimagnetic", "kind_of_order_is_decided_in_this_method": true, "net_moment_μB_per_formula_unit": 2.0, "magnetisation_T": 0.52, "site_moments_μB": {"Mn1": -2.07, "Mn2": 2.96, "Fe": 1.11}, "spin_polarisation_at_fermi_level_percent": 100, "whole_band_gap_of_the_insulating_spin_eV": 0.67, "list_of_orders": [{"order": "the ground state's order (spins opposed in all of the Mn1–Mn2 pairs at 2.45 Å and all of the Fe–Mn1 pairs at 2.83 Å)", "energy_meV_per_magnetic_atom": 0}, {"order": "spins opposed in 3/4 of the Mn1–Mn2 pairs at 2.45 Å and half of the Fe–Mn1 pairs at 2.83 Å (1.7 μB on Fe)", "energy_meV_per_magnetic_atom": 54}, {"order": "spins opposed in half of the Mn1–Mn2 pairs at 2.45 Å and 1/3 of the Fe–Mn1 pairs at 2.83 Å (2.1 μB on Fe)", "energy_meV_per_magnetic_atom": 84}]}, "ground_state": {"method": "r²SCAN", "program": "dft", "energy_above_hull_meV_per_atom": 53}, "notes_on_the_results": {"notes": ["By their coarse meshes of k-points, the list's energies can be several meV off.", "Learned potentials relaxed some other structures of this formula and put them higher, and DFT didn't calculate them, so one may still be lower.", "Spins are opposed in all of the Mn1–Mn2 pairs at 2.45 Å and in all of the Fe–Mn1 pairs at 2.83 Å.", "This is the lowest state found from 16 collinear starts. The list's distances and energies, per Mn or Fe atom, are from rougher runs with fewer k-points, on the structure relaxed from parallel spins. Some spins of a parallel start turned over by themselves, so there is no relaxed parallel state to compare with. The list leaves out further states, from +89 up.", "It is a half-metal, with its gap in the minority spin."]}}